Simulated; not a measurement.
{"formula": "CrS2", "space_group": "R-3m", "property": "one free layer's structure and bands, and the energy to peel it off the crystal", "method": {"name": "r²SCAN+rVV10", "program": "dft", "known_error": "Layers with moments or a Hubbard U are all but untested against measurement, and in our tests of r²SCAN+rVV10 on others its exfoliation energies lay within the wide scatter of measurements for three crystals and 35% under the one measurement for a fourth, and of gapless layers only graphene has been compared, whose work function it put 0.3 eV too low."}, "notes": ["Energies are for each Å² that the layer has in the crystal.", "The layer's values leave out spin–orbit coupling.", "The free layer keeps the order of spins that it has within the crystal, and no other was tried.", "r²SCAN can give a metal moments that the real one lacks, so the layer's may be false, and so may the bands that it has with them.", "The shortest contact between the crystal's layers is S–S.", "The layer was relaxed with about 14 Å of vacuum between its images, keeping its symmetry, and wasn't tested for distortions or unstable vibrations. Its cell is converged to about 0.3% by its stress, with any steps made between relaxations in fixed cells.", "The space group and the ground state are the bulk crystal's, as are the sizes of the errors in the later notes, though their warnings about the method hold for the layer too.", "The remaining notes are on the crystal's structure and ground state.", "Without a U, r²SCAN+rVV10 can turn an insulating sulfide or selenide with moments into a metal, as r²SCAN did GaV₄S₈ in our tests, though most such metals had no gap in HSE06 either.", "r²SCAN+rVV10 can give a metal moments that are too large, or that the real one lacks, and can choose the wrong order.", "r²SCAN's large moments on Cr made several metals' volumes over 5% too large in our tests."], "caution": "Some of these results are doubtful; see the notes after them.", "values": {"exfoliation_energy_meV_per_Å2": 19.9, "exfoliation_energy_meV_per_atom": 71, "exfoliation_energy_without_relaxing_the_layer_meV_per_Å2": 39.0, "layer_band_gap_eV": 0.0, "layer_states_at_fermi_level_per_eV_per_atom": 0.71, "layer_work_function_eV": 6.45, "layer_magnetic_order": "ferromagnetic", "layer_net_moment_μB_per_formula_unit": 2.1, "layer_thickness_between_outermost_nuclei_Å": 2.76, "layer_strain_when_freed_percent": -6.3, "layer_spacing_in_the_crystal_Å": 5.07, "shortest_contact_between_layers_Å": 2.63}, "structure": {"free_layer": {"layer_group_in_its_standard_setting": "p-3m1", "cell": {"a": 3.292, "b": 3.292, "gamma": 120.0}, "columns": ["element", "x", "y", "height_Å", "moment_within_its_sphere_μB"], "atoms": [["Cr", 0.0, 0.0, 0.0, 2.38], ["S", 0.6667, 0.3333, -1.38, -0.21], ["S", 0.3333, 0.6667, 1.38, -0.21]], "relaxed_in": "r²SCAN+rVV10"}, "bulk_crystal": {"cell": {"a": 3.512, "c": 15.203}, "sites": [["Cr", "3a", 0, 0, 0], ["S", "6c", 0, 0, 0.4134]], "relaxed_in": "r²SCAN+rVV10", "starting_structure": "a calculated one from the Materials Project"}}, "ground_state": {"method": "r²SCAN+rVV10", "program": "dft", "energy_above_hull_meV_per_atom": 150, "magnetic_order": "ferromagnetic"}, "notes_on_the_results": {"notes": ["The layer's energy falls unusually far as it relaxes. That may mean that its electrons have settled in another state than the crystal's, and then its values are false.", "The remaining notes are on the crystal's structure and ground state.", "The crystal's relaxation moved far from the starting structure.", "Another structure of this formula, one from the Materials Project in space group P-3m1, lies 30 meV per atom below the crystal."]}, "run_times": {"this_property": ["r²SCAN+rVV10 single point, 9 runs (3 atoms, spin-polarised): from 10 s (256 k-points, cell with vacuum) to 47 s (3,328 k-points) on 4 vCPUs, summing to 4.5 min.", "r²SCAN+rVV10 single point, 15 runs (3 atoms, 3,328 k-points, spin-polarised): 13 to 29 s each on 16 vCPUs (AMD EPYC), summing to 5.2 min.", "r²SCAN+rVV10 relaxation in a fixed cell, 6 runs (3 atoms, 256 k-points, spin-polarised, cell with vacuum): from 6 s to 8 s (both of those: 4 steps) on 16 vCPUs (AMD EPYC), summing to 40 s.", "r²SCAN+rVV10 single point with band energies (3 atoms, 289 k-points, bands at 172 k-points, spin-polarised, cell with vacuum): 10 s on 16 vCPUs (AMD EPYC).", "Together these used 1.9 vCPU-hours."]}}